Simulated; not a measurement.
{"formula": "C8H5F", "space_group": "P2_1", "property": "orbital make-up of the electronic states", "method": {"name": "r²SCAN+rVV10, with Löwdin's projections of the states", "program": "our DFT code", "known_error": "In our tests on 61 crystals, our DFT code and VASP agreed within 0.05 eV on a centre and 1 point on a share nine times in ten, but another choice of orbitals often changes a share by 10 to 60% of itself, and typically moves a centre by 0.1 eV, or by 0.3 for an early metal's d and 0.7 for a metal's p."}, "notes": ["Our DFT code projects the states on free atoms' orbitals, made orthogonal by Löwdin's method, and our own script averages over energy, so counts and shares are approximate.", "A shell's centre is the mean energy of the middle 80% of its filled states, over all its element's atoms, and its marks are the means around their 10% and 90% points. Its count includes its share of the bonds, so a formally empty shell has one too.", "What a shell has below the lowest energy that is counted, as in the 2s bands of N, O and F, is left out, so its count can be short.", "Energies are from the valence-band top, and states are counted down to −12 eV. A shell may have gaps between its marks, so its centre is a mean and needn't be a level. Weight in a distant band can pull a mark far out, and the centre too.", "The shares of the highest filled and the lowest empty state are means over any states that are degenerate with them. Those within 0.3 eV can differ, since a flatter band nearby can outweigh that state.", "The rest of the states lies in shells that aren't named, such as most elements' outer s, or in no orbital, as between the atoms.", "The remaining notes are on the crystal's structure and ground state.", "In a crystal of molecules, the gap in r²SCAN+rVV10 was typically 35 to 45% narrower than by G₀W₀ in our tests."], "values": {"filled_shells": {"C 2p": {"electrons_per_atom": 2.8, "centre_eV": -4.38, "lower_mark_eV": -9.2, "upper_mark_eV": -0.7}, "H 1s": {"electrons_per_atom": 0.7, "centre_eV": -6.14, "lower_mark_eV": -9.7, "upper_mark_eV": -3.4}, "F 2p": {"electrons_per_atom": 5.3, "centre_eV": -5.79, "lower_mark_eV": -9.2, "upper_mark_eV": -2.9}}, "shares_within_0.3_eV_of_the_valence_band_top_percent": {"C 2p": 95, "F 2p": 5, "the rest": 1}, "shares_within_0.3_eV_of_the_conduction_band_bottom_percent": {"C 2p": 95, "the rest": 5}, "shares_of_the_highest_filled_state_percent": {"C 2p": 94, "F 2p": 5, "the rest": 1}, "shares_of_the_lowest_empty_state_percent": {"C 2p": 93, "H 1s": 1, "the rest": 6}}, "structure": {"cell": {"a": 3.766, "b": 5.793, "c": 13.428, "beta": 97.89}, "sites": [["C", "2a", 0.0417, 0, 0.1897], ["C", "2a", 0.0591, 0.0548, 0.2921], ["C", "2a", 0.0772, 0.7662, 0.6794], ["C", "2a", 0.1101, 0.6593, 0.8798], ["C", "2a", 0.2179, 0.8972, 0.3661], ["C", "2a", 0.2299, 0.9203, 0.752], ["C", "2a", 0.2484, 0.8685, 0.8536], ["C", "2a", 0.3547, 0.7622, 0.4284], ["H", "2a", 0.0617, 0.8086, 0.6004], ["H", "2a", 0.1464, 0.8387, 0.1651], ["H", "2a", 0.3358, 0.0825, 0.7287], ["H", "2a", 0.3664, 0.9856, 0.9117], ["H", "2a", 0.4743, 0.6393, 0.4822], ["F", "2a", 0.1235, 0.6082, 0.9785]], "relaxed_in": "r²SCAN+rVV10", "starting_structure": "a measured one from the Crystallography Open Database"}, "ground_state": {"method": "r²SCAN+rVV10", "program": "our DFT code", "energy_above_hull_meV_per_atom": 353, "magnetic_order": "none"}, "notes_on_the_results": {"notes": ["The remaining notes are on the crystal's structure and ground state.", "Its volume ends 5% smaller than in the measured structure from which it began. The calculation leaves out thermal and zero-point expansion."]}, "run_times": {"this_property": ["Our DFT code, r²SCAN+rVV10 single point with density of states (28 atoms, 105 k-points, 750-point k-mesh for the density of states): 35 s on 16 vCPUs (AMD EPYC)."]}}